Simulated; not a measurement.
{"formula": "YAu2Si2", "space_group": "I4/mmm", "property": "thermal expansion", "method": {"name": "the quasi-harmonic approximation to first order (Grüneisen's relation), by finite displacements in r²SCAN", "program": "Our DFT code for the forces and stresses, with our own scripts for the phonons and their sums", "known_error": "In our test of r²SCAN on 24 metals, mostly elements, the mean coefficient near 300 K was typically 10% from the measured one, and nine in ten were within 27%, while along an axis r²SCAN and PBEsol differed by up to 7 × 10⁻⁶/K in seven metals, and by 17 in a layered one."}, "notes": ["The phonons are frozen waves at 5 special wavevectors, in supercells of up to 20 atoms, with the crystal pulled and pushed by up to 0.8%.", "The modes and the stiffness are kept as at 0 K, so above 300 K a real crystal's coefficient usually rises further than these do.", "The full quasi-harmonic approximation, which lets the crystal soften as it swells, is no surer than the first order. Here the full approximation takes each frequency as a straight line in the strain. In our test on seven cubic crystals, a fifth to a third of its rise over the first-order value came from that simplification.", "In our test, a finer set of wavevectors typically moved the Grüneisen parameter of a group of modes by under 0.1, but by up to 0.4, and its mean frequency by up to 6%.", "The listed modes are at the volume of 0 K, and their Grüneisen parameters are for pressure from all sides. A single mode's is less sure than a group's, above all at a low frequency.", "In a metal the axes are much less sure than their mean.", "Left out are defects, melting and other changes of phase, and any anharmonicity beyond the modes' shift with strain.", "A mean coefficient is over the directions, and at one temperature unless a range is named. The bulk moduli are Reuss's bound. Those at 0 and 300 K are the static lattice's at those temperatures' volumes, so they have only the softening that comes from swelling. The modes are grouped by frequency, and their Grüneisen parameters are weighted by heat capacity. Those, the thermal pressures and any compliances are at the volume of 0 K with zero-point motion, and the mean coefficient is the thermal pressure over three times the modulus there.", "Wavevectors q are in the reciprocal axes of the conventional cell.", "The values leave out spin–orbit coupling."], "caution": "Some of these results are doubtful; see the notes after them.", "values": {"mean_linear_expansion_at_300_K_1e-6_per_K": 14.5, "expansion_by_axis_at_300_K_1e-6_per_K": {"a": 18.5, "b": 18.5, "c": 6.5}, "thermal_pressure_by_axis_at_300_K_MPa_per_K": {"a": 5.4, "b": 5.4, "c": 5.2}, "compliances_at_0_K_per_TPa": {"S11 + S12": 6.91, "S13": -3.59, "S33": 8.68}, "mean_linear_expansion_by_temperature_1e-6_per_K": {"100 K": 10.9, "200 K": 13.6, "300 K": 14.5, "400 K": 14.8, "500 K": 15.0, "700 K": 15.2, "1000 K": null, "1300 K": null}, "mean_linear_expansion_from_300_to_1000_K_1e-6_per_K": null, "fully_quasi_harmonic_expansion_at_300_K_1e-6_per_K": 16.1, "electrons_part_of_expansion_1e-6_per_K": 0.1, "mean_gruneisen_parameter_at_300_K": 2.54, "mean_frequency_by_third_of_the_modes_cm-1": {"lowest": 59, "middle": 135, "highest": 308}, "gruneisen_parameter_by_third_of_the_modes": {"lowest": 3.0, "middle": 2.7, "highest": 1.8}, "part_of_mean_expansion_by_third_of_the_modes_1e-6_per_K": {"lowest": 6.1, "middle": 5.2, "highest": 3.1}, "thermal_pressure_at_300_K_MPa_per_K": 5.3, "zero_point_swelling_percent_of_volume": 0.47, "volume_at_300_K_Å3_per_atom": 18.64, "density_at_300_K_g_per_cm3": 9.6, "static_bulk_modulus_GPa": 125, "bulk_modulus_at_0_K_GPa": 123, "bulk_modulus_at_300_K_GPa": 118, "heat_capacity_at_constant_pressure_at_300_K_J_per_K_mol_atoms": 24.1, "specific_heat_at_300_K_J_per_g_K": 0.224, "electrons_part_of_heat_capacity_J_per_K_mol_atoms": 0.2, "calculated_wavevectors": [{"at": "q = (0, 0, 1)", "percent_of_zone": 12.5, "modes_as_cm-1_and_gruneisen_parameter": [[46, 2.5], [46, 2.5], [59, 3.4], [64, 4.3], [64, 4.3], [78, 2.9], [104, 2.8], [104, 2.8], [125, 2.8], [234, 1.91], [234, 1.91], [264, 2.11], [264, 2.11], [274, 1.59], [436, 2.07]]}, {"at": "q = (1/4, 0, 3/4)", "percent_of_zone": 25.0, "modes_as_cm-1_and_gruneisen_parameter": [[49, 2.2], [50, 2.5], [57, 3.0], [62, 4.0], [70, 2.8], [84, 3.0], [102, 3.1], [108, 2.9], [123, 2.7], [240, 1.95], [250, 1.93], [262, 2.02], [271, 1.64], [276, 1.83], [452, 1.99]]}, {"at": "q = (1/2, 0, 1/2)", "percent_of_zone": 25.0, "modes_as_cm-1_and_gruneisen_parameter": [[45, 4.0], [50, 3.7], [53, 2.5], [58, 3.4], [82, 2.6], [87, 2.9], [102, 3.3], [121, 2.8], [125, 2.6], [239, 2.05], [249, 2.17], [252, 1.84], [287, 1.73], [296, 1.43], [459, 1.94]]}, {"at": "q = (1/2, 1/4, 1/4)", "percent_of_zone": 25.0, "modes_as_cm-1_and_gruneisen_parameter": [[49, 2.6], [51, 2.4], [61, 3.3], [66, 3.0], [81, 2.7], [95, 2.8], [106, 3.0], [119, 2.7], [127, 2.6], [242, 2.0], [261, 2.08], [270, 1.58], [282, 1.82], [296, 1.43], [463, 1.9]]}, {"at": "q = (1/2, 1/2, 0)", "percent_of_zone": 12.5, "modes_as_cm-1_and_gruneisen_parameter": [[46, 2.3], [54, 4.1], [56, 2.3], [60, 3.4], [85, 2.8], [108, 2.9], [112, 2.7], [116, 2.5], [128, 2.7], [246, 1.98], [267, 2.07], [280, 1.5], [289, 1.76], [303, 1.32], [466, 1.9]]}]}, "structure": {"cell": {"a": 4.248, "c": 10.182}, "sites": [["Y", "2a", 0, 0, 0], ["Au", "4d", 0, 0.5, 0.25], ["Si", "4e", 0, 0, 0.3875]], "relaxed_in": "r²SCAN", "starting_structure": "a calculated one from the Materials Project"}, "ground_state": {"method": "r²SCAN", "program": "our DFT code", "energy_above_hull_meV_per_atom": 7, "magnetic_order": "none"}, "repeats": [{"of": "quasi-harmonic phonons", "report": ["Where the record gives no value, any figure that this repeat has for it isn't a value either.", "Thermal expansion, quasi-harmonic to first order, in VASP with r²SCAN: our DFT code's values, corrected by the difference between the two codes, each about its own structure, at 2 special wavevectors. At 300 K the mean linear coefficient is 14.5 × 10⁻⁶/K: 18.4 across c and 6.9 along c. At that temperature the mean Grüneisen parameter is 2.55, and the thermal pressure coefficient 5.35 MPa/K. The bulk modulus at 300 K is 118.2 GPa. Any modes with a negative Grüneisen parameter cancel under 1% of what the rest adds.", "VASP ran the phonons at 2 special wavevectors, not at our DFT code's own set, and its values are our DFT code's, corrected by the difference between the two codes there."], "run_times": {"this_calculation": ["Our DFT code, r²SCAN single point, 36 runs (10 atoms, 168 k-points): 26 to 35 s each on 4 vCPUs, summing to 18 min."]}}], "notes_on_the_results": {"notes": ["The wavevectors were chosen by the learned potentials PET-OMAD and PET-MAD, which give 15.5 and 15.0 × 10⁻⁶/K for the mean coefficient at 300 K, on structures that the potentials relaxed and DFT didn't. In our tests such a set typically missed a denser one's mean coefficient by 1%, and one time in ten by 4%, and an axis by three times as much.", "By 1000 K its length along an axis has changed by over 1.7%, beyond which this first-order theory isn't trusted. At face value, and if the crystal stays solid, its mean coefficients in 10⁻⁶/K are 15.4 at 1000 K, 15.4 at 1300 K and an average of 15.1 from 300 to 1000 K, none of which is counted as a result.", "No mode at these wavevectors has a negative Grüneisen parameter.", "In DFT the crystal has no imaginary mode at the wavevectors that were calculated for these numbers, near the volume that zero-point motion gives it. The electrons are smeared by 0.25 eV, which can hide an instability that comes from states near the Fermi level. The crystal is stable throughout the zone in the learned potentials PET-OMAD, PET-MAD and PET-OMat, on structures that the potentials relaxed and DFT didn't.", "A separate calculation of its harmonic spectrum, by frozen waves, found no imaginary mode at its own wavevectors."]}, "run_times": {"this_property": ["The learned potential PET-OMAD, relaxation, and quasi-harmonic phonons in supercells (5-atom unit cell): 74 s on 4 vCPUs (AMD EPYC).", "The learned potential PET-MAD, relaxation, and quasi-harmonic phonons in supercells (5-atom unit cell): 95 s on 4 vCPUs (AMD EPYC).", "The learned potential PET-OMat, relaxation, and quasi-harmonic phonons in supercells (5-atom unit cell): 77 s on 4 vCPUs (AMD EPYC).", "Our DFT code, r²SCAN single point, 56 runs: from 10 s (5 atoms, 972 k-points) to 43 s (10 atoms, 168 k-points) on 4 vCPUs, summing to 27 min.", "Our DFT code, r²SCAN single point, 52 runs (20 atoms): from 11 s to 33 s (both of those: 80 k-points) on 16 vCPUs, summing to 16 min.", "Together these used 6.5 vCPU-hours."]}}